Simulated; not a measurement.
{"formula": "Ba2YTaO6", "space_group": "Fm-3m", "property": "dielectric response", "method": {"name": "r²SCAN perturbation theory, at 0 K", "program": "dft", "known_error": "In our tests against measurements, in r²SCAN, electronic permittivities under 5, in transition metals' compounds, were typically 10% off (4 crystals)."}, "notes": ["The indices and the reflectance, at normal incidence, hold well below the gap and above the vibrations, and the polarisability is by Clausius and Mossotti's relation.", "Tensors have x along a and y in the plane of a and b, and a Born tensor is that of the atom at its site's listed position, with a row for each direction of the field.", "The listed frequencies are harmonic, at Γ and transverse, with each degenerate set given once, and a negative one is imaginary. Stability away from Γ wasn't calculated.", "The values leave out spin–orbit coupling.", "The remaining notes are on the crystal's structure and ground state.", "In a wide-gap oxide of Ti, V, Nb, Ta, Mo or W, the gap in r²SCAN is typically 0 to 15% below the measured edge of absorption, by our tests."], "caution": "Some of these results are doubtful; see the notes after them.", "structure": {"cell": {"a": 8.458}, "sites": [["Ba", "8c", 0.25, 0.25, 0.25], ["Y", "4a", 0, 0, 0], ["Ta", "4b", 0.5, 0.5, 0.5], ["O", "24e", 0.2643, 0, 0]], "relaxed_in": "r²SCAN", "starting_structure": "a calculated one from the Materials Project"}, "values": {"static_permittivity": null, "electronic_permittivity": 4.26, "ionic_permittivity": null, "refractive_index": 2.06, "principal_refractive_indices": [2.063, 2.063, 2.063], "birefringence": 0.0, "reflectance_below_the_gap": 0.12, "electronic_polarisability_Å3_per_formula_unit": 18.8, "static_permittivity_tensor": null, "electronic_permittivity_tensor": [[4.26, 0, 0], [0, 4.26, 0], [0, 0, 4.26]], "born_charges_e": [{"site": "Ba", "mean": 2.72}, {"site": "Y", "mean": 4.63}, {"site": "Ta", "mean": 6.62}, {"site": "O", "mean": -2.78, "tensor": [[-4.46, 0, 0], [0, -1.94, 0], [0, 0, -1.94]]}], "infrared_active_frequencies_cm-1": [91, 205, 262, 537], "permittivity_that_each_adds": null, "other_optical_frequencies_cm-1": [-74, 94, 188, 379, 579, 826], "highest_polar_longitudinal_frequency_cm-1": 699}, "ground_state": {"method": "r²SCAN", "program": "dft", "energy_above_hull_meV_per_atom": 0, "magnetic_order": "none"}, "notes_on_the_results": {"notes": ["The static permittivity is too unsure to count as a result. A vibration at Γ is imaginary, at 74i cm⁻¹, so in r²SCAN the crystal would distort, unless zero-point motion or heat holds it. The ions' response holds only at a minimum. Moving the atoms along the vibration at 74i cm⁻¹ would lower the space group to I4/m, R-3 or C2/m, or further, depending on how its components are combined. As calculated, the static permittivity would be 44.1.", "The lowest optical vibration's kinetic energy is 100% O, and the highest one's 100% O.", "The structure's symmetry forbids piezoelectricity."]}, "run_times": {"this_property": ["r²SCAN DFPT Γ-point phonons, permittivity and Born charges with their ground state (10 atoms, 4×4×4 k-mesh, 4×4×4 k-mesh for the density and further k-points of its own for the field's response): 40 s on 4 vCPUs (Intel Xeon)."]}}